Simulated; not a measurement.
{"series": "Quadrupole couplings: pairs of H in oxygen vacancies in amorphous In–Ga–Zn oxides with In:Ga = 5:1", "what_changes": "Zn's share of the cations, and the rate of cooling where the members' names differ in it", "about": "These values are gathered from the members' own records, and the series may have further members that aren't given here. A pair of members is compared in the methods that have both. The methods disagree on it if two put it in opposite orders, each by more than any stated margin, and it's otherwise too close to tell if one is within that margin. Signs are counted likewise. A percentage is null where the mean size is within the margin. Agreement between methods doesn't show that they're right.", "quantities": [{"quantity": "the mean over a film of the size of ²H's C_Q at a hydroxyl's H at charge +2, in MHz", "methods_and_checks": ["Plane-wave PAW DFT in VASP 6.6.1, with the potentials In_d, Ga_d_GW, Zn, O and H, at 450 eV, in a periodic amorphous cell of about 72 metal atoms, made self-consistent at the one k-point (¼, ¼, ¼). Each run begins with a rough one in PBEsol, which in a charged cell gives a BRMIX warning, as it starts from neutral atoms. Every run is a single point at a structure that r²SCAN relaxed in our DFT code, in a cell that a learned potential had quenched. A defect's structure is a minimum from a search about one site. It needn't be the lowest there, nor its charge the stable one. The cell has one defect for about 100 O, and a uniform background cancels any charge. Its O are matched to the perfect film's by the least movement, which also names any vacant site, and a distance from the defect is from the nearest of that site and its H. r²SCAN and LAK are meta-GGAs, and HSE06 is a screened hybrid. A quadrupole coupling, as NMR sees it, is C_Q = eQV_zz/h, where V_zz is the largest principal value in size of the electric field gradient at the nucleus, with the atoms at rest and no spin. η is that tensor's asymmetry, from 0 to 1, and near 1 the sign of C_Q means little. Q is 2.85783 for ²H, −25.58 for ¹⁷O, 772 for ¹¹⁵In, 107 for ⁷¹Ga and 122 for ⁶⁷Zn, in mb (Pyykkö, Mol. Phys. 116, 1328, 2018), the last good to 8%. The cores are frozen, so their polarisation is left out. The atoms described are any H, any hydroxyl's O, the nearest metal to any H on metal and, where electrons are trapped, the nearby metal or pair of metals whose spheres gain most s electrons in r²SCAN. Beside an H, those must also match the metals that hold the electrons in our DFT code. If that leaves no O or no metal, the most changed one is added, which is that within 4 Å whose 1s level the defect moves most, up or down. In, Ga and Zn count as bonded to O within 2.65, 2.35 and 2.5 Å, and to H within 2.45, 2.2 and 2.25, and H to O within 1.3. Against PySCF's r²SCAN with all electrons in 11 small molecules, the gradients at In, Ga and Zn were on average 10 to 12% too small with the usual potentials, and 2 to 4% with semicore ones, which free the next s and p shells. With either they were about 4% too small at O, and 3% too large at H. In four cells of amorphous InGaZnO₄, semicore potentials raised In's by 10%, Ga's by 9% and Zn's by 4%. No value here is corrected for that. In five defects' cells with the usual potentials, a cutoff of 600 eV or four k-points moved an element's in r²SCAN by under 1% on average. No larger cell was tried, and no second code has repeated a film. Against seven measured couplings of Zn, Ga and O in crystalline oxides and hydroxides, r²SCAN's median miss was 20%, which misses our bar of 15%, LAK's 20% and HSE06's 18%. r²SCAN's were 20 to 26% too small at three Ga, 43% at the one Zn, and up to 17% too large at three O. With semicore potentials, which we tried afterwards, its median miss was 18%. We found none at In or H, or in a film. Sites with no such form, which can be most of them, give no value. Two sites that lead to one form count once, and a quantity is over those that have it in all its methods. The methods share their atoms, so they can agree on a difference that is only the sample's scatter."], "members": [{"member": "In:Ga:Zn = 5:1:3, cooled at 10 K/ps", "note": "Over 6 values, with a standard error of about 0.019. In 1, the form leaves a lasting rearrangement of the film.", "r²SCAN": 0.218, "LAK": 0.216, "HSE06": 0.218}, {"member": "In:Ga:Zn = 5:1:6, cooled at 10 K/ps", "note": "Over 7 values, with a standard error of about 0.024. In 1, the form leaves a lasting rearrangement of the film.", "r²SCAN": 0.2, "LAK": 0.198, "HSE06": 0.201}], "agreement": {"margin": 0.034, "all methods": {"on_each_member's_sign": {"agree": 2, "disagree": 0}, "on_each_pair's_order": {"agree": 0, "disagree": 0, "too_close_to_tell": 1}}, "LAK against r²SCAN": {"on_each_member's_sign": {"agree": 2, "disagree": 0}, "on_each_pair's_order": {"agree": 0, "disagree": 0, "too_close_to_tell": 1}, "mean_difference": -0.002, "mean_absolute_difference_as_percent_of_the_mean_size": 1.0, "mean_absolute_difference_in_changes_between_members_as_percent_of_their_mean_size": null}, "HSE06 against r²SCAN": {"on_each_member's_sign": {"agree": 2, "disagree": 0}, "on_each_pair's_order": {"agree": 0, "disagree": 0, "too_close_to_tell": 1}, "mean_difference": 0.0005, "mean_absolute_difference_as_percent_of_the_mean_size": 0.2, "mean_absolute_difference_in_changes_between_members_as_percent_of_their_mean_size": null}}}, {"quantity": "the mean over a film of the size of ²H's C_Q at an H on metal at charge +2, in MHz", "methods_and_checks": ["Plane-wave PAW DFT in VASP 6.6.1, with the potentials In_d, Ga_d_GW, Zn, O and H, at 450 eV, in a periodic amorphous cell of about 72 metal atoms, made self-consistent at the one k-point (¼, ¼, ¼). Each run begins with a rough one in PBEsol, which in a charged cell gives a BRMIX warning, as it starts from neutral atoms. Every run is a single point at a structure that r²SCAN relaxed in our DFT code, in a cell that a learned potential had quenched. A defect's structure is a minimum from a search about one site. It needn't be the lowest there, nor its charge the stable one. The cell has one defect for about 100 O, and a uniform background cancels any charge. Its O are matched to the perfect film's by the least movement, which also names any vacant site, and a distance from the defect is from the nearest of that site and its H. r²SCAN and LAK are meta-GGAs, and HSE06 is a screened hybrid. A quadrupole coupling, as NMR sees it, is C_Q = eQV_zz/h, where V_zz is the largest principal value in size of the electric field gradient at the nucleus, with the atoms at rest and no spin. η is that tensor's asymmetry, from 0 to 1, and near 1 the sign of C_Q means little. Q is 2.85783 for ²H, −25.58 for ¹⁷O, 772 for ¹¹⁵In, 107 for ⁷¹Ga and 122 for ⁶⁷Zn, in mb (Pyykkö, Mol. Phys. 116, 1328, 2018), the last good to 8%. The cores are frozen, so their polarisation is left out. The atoms described are any H, any hydroxyl's O, the nearest metal to any H on metal and, where electrons are trapped, the nearby metal or pair of metals whose spheres gain most s electrons in r²SCAN. Beside an H, those must also match the metals that hold the electrons in our DFT code. If that leaves no O or no metal, the most changed one is added, which is that within 4 Å whose 1s level the defect moves most, up or down. In, Ga and Zn count as bonded to O within 2.65, 2.35 and 2.5 Å, and to H within 2.45, 2.2 and 2.25, and H to O within 1.3. Against PySCF's r²SCAN with all electrons in 11 small molecules, the gradients at In, Ga and Zn were on average 10 to 12% too small with the usual potentials, and 2 to 4% with semicore ones, which free the next s and p shells. With either they were about 4% too small at O, and 3% too large at H. In four cells of amorphous InGaZnO₄, semicore potentials raised In's by 10%, Ga's by 9% and Zn's by 4%. No value here is corrected for that. In five defects' cells with the usual potentials, a cutoff of 600 eV or four k-points moved an element's in r²SCAN by under 1% on average. No larger cell was tried, and no second code has repeated a film. Against seven measured couplings of Zn, Ga and O in crystalline oxides and hydroxides, r²SCAN's median miss was 20%, which misses our bar of 15%, LAK's 20% and HSE06's 18%. r²SCAN's were 20 to 26% too small at three Ga, 43% at the one Zn, and up to 17% too large at three O. With semicore potentials, which we tried afterwards, its median miss was 18%. We found none at In or H, or in a film. Sites with no such form, which can be most of them, give no value. Two sites that lead to one form count once, and a quantity is over those that have it in all its methods. The methods share their atoms, so they can agree on a difference that is only the sample's scatter."], "members": [{"member": "In:Ga:Zn = 5:1:3, cooled at 10 K/ps", "note": "Over 6 values, with a standard error of about 0.004. In 1, the form leaves a lasting rearrangement of the film.", "r²SCAN": 0.052, "LAK": 0.054, "HSE06": 0.053}, {"member": "In:Ga:Zn = 5:1:6, cooled at 10 K/ps", "note": "Over 7 values, with a standard error of about 0.006. In 1, the form leaves a lasting rearrangement of the film.", "r²SCAN": 0.062, "LAK": 0.064, "HSE06": 0.064}], "agreement": {"margin": 0.008, "all methods": {"on_each_member's_sign": {"agree": 2, "disagree": 0}, "on_each_pair's_order": {"agree": 1, "disagree": 0}}, "LAK against r²SCAN": {"on_each_member's_sign": {"agree": 2, "disagree": 0}, "on_each_pair's_order": {"agree": 1, "disagree": 0}, "mean_difference": 0.002, "mean_absolute_difference_as_percent_of_the_mean_size": 3.5, "mean_absolute_difference_in_changes_between_members_as_percent_of_their_mean_size": 0.0}, "HSE06 against r²SCAN": {"on_each_member's_sign": {"agree": 2, "disagree": 0}, "on_each_pair's_order": {"agree": 1, "disagree": 0}, "mean_difference": 0.0015, "mean_absolute_difference_as_percent_of_the_mean_size": 2.6, "mean_absolute_difference_in_changes_between_members_as_percent_of_their_mean_size": 10.0}}}, {"quantity": "the mean over a film of the size of ²H's C_Q at an H on metal at charge 0, in MHz", "methods_and_checks": ["Plane-wave PAW DFT in VASP 6.6.1, with the potentials In_d, Ga_d_GW, Zn, O and H, at 450 eV, in a periodic amorphous cell of about 72 metal atoms, made self-consistent at the one k-point (¼, ¼, ¼). Each run begins with a rough one in PBEsol, which in a charged cell gives a BRMIX warning, as it starts from neutral atoms. Every run is a single point at a structure that r²SCAN relaxed in our DFT code, in a cell that a learned potential had quenched. A defect's structure is a minimum from a search about one site. It needn't be the lowest there, nor its charge the stable one. The cell has one defect for about 100 O, and a uniform background cancels any charge. Its O are matched to the perfect film's by the least movement, which also names any vacant site, and a distance from the defect is from the nearest of that site and its H. r²SCAN and LAK are meta-GGAs, and HSE06 is a screened hybrid. A quadrupole coupling, as NMR sees it, is C_Q = eQV_zz/h, where V_zz is the largest principal value in size of the electric field gradient at the nucleus, with the atoms at rest and no spin. η is that tensor's asymmetry, from 0 to 1, and near 1 the sign of C_Q means little. Q is 2.85783 for ²H, −25.58 for ¹⁷O, 772 for ¹¹⁵In, 107 for ⁷¹Ga and 122 for ⁶⁷Zn, in mb (Pyykkö, Mol. Phys. 116, 1328, 2018), the last good to 8%. The cores are frozen, so their polarisation is left out. The atoms described are any H, any hydroxyl's O, the nearest metal to any H on metal and, where electrons are trapped, the nearby metal or pair of metals whose spheres gain most s electrons in r²SCAN. Beside an H, those must also match the metals that hold the electrons in our DFT code. If that leaves no O or no metal, the most changed one is added, which is that within 4 Å whose 1s level the defect moves most, up or down. In, Ga and Zn count as bonded to O within 2.65, 2.35 and 2.5 Å, and to H within 2.45, 2.2 and 2.25, and H to O within 1.3. Against PySCF's r²SCAN with all electrons in 11 small molecules, the gradients at In, Ga and Zn were on average 10 to 12% too small with the usual potentials, and 2 to 4% with semicore ones, which free the next s and p shells. With either they were about 4% too small at O, and 3% too large at H. In four cells of amorphous InGaZnO₄, semicore potentials raised In's by 10%, Ga's by 9% and Zn's by 4%. No value here is corrected for that. In five defects' cells with the usual potentials, a cutoff of 600 eV or four k-points moved an element's in r²SCAN by under 1% on average. No larger cell was tried, and no second code has repeated a film. Against seven measured couplings of Zn, Ga and O in crystalline oxides and hydroxides, r²SCAN's median miss was 20%, which misses our bar of 15%, LAK's 20% and HSE06's 18%. r²SCAN's were 20 to 26% too small at three Ga, 43% at the one Zn, and up to 17% too large at three O. With semicore potentials, which we tried afterwards, its median miss was 18%. We found none at In or H, or in a film. Sites with no such form, which can be most of them, give no value. Two sites that lead to one form count once, and a quantity is over those that have it in all its methods. The methods share their atoms, so they can agree on a difference that is only the sample's scatter."], "members": [{"member": "In:Ga:Zn = 5:1:3, cooled at 10 K/ps", "note": "Over 12 values, with a standard error of about 0.004. In 2, the form leaves a lasting rearrangement of the film.", "r²SCAN": 0.055, "LAK": 0.058, "HSE06": 0.057}, {"member": "In:Ga:Zn = 5:1:6, cooled at 10 K/ps", "note": "Over 12 values, with a standard error of about 0.005. In 6, the form leaves a lasting rearrangement of the film.", "r²SCAN": 0.058, "LAK": 0.06, "HSE06": 0.06}], "agreement": {"margin": 0.007, "all methods": {"on_each_member's_sign": {"agree": 2, "disagree": 0}, "on_each_pair's_order": {"agree": 0, "disagree": 0, "too_close_to_tell": 1}}, "LAK against r²SCAN": {"on_each_member's_sign": {"agree": 2, "disagree": 0}, "on_each_pair's_order": {"agree": 0, "disagree": 0, "too_close_to_tell": 1}, "mean_difference": 0.0025, "mean_absolute_difference_as_percent_of_the_mean_size": 4.4, "mean_absolute_difference_in_changes_between_members_as_percent_of_their_mean_size": null}, "HSE06 against r²SCAN": {"on_each_member's_sign": {"agree": 2, "disagree": 0}, "on_each_pair's_order": {"agree": 0, "disagree": 0, "too_close_to_tell": 1}, "mean_difference": 0.002, "mean_absolute_difference_as_percent_of_the_mean_size": 3.5, "mean_absolute_difference_in_changes_between_members_as_percent_of_their_mean_size": null}}}, {"quantity": "the mean over a film of the size of ¹¹⁵In's C_Q at the nearest metal to an H on metal at charge 0, in MHz", "methods_and_checks": ["Plane-wave PAW DFT in VASP 6.6.1, with the potentials In_d, Ga_d_GW, Zn, O and H, at 450 eV, in a periodic amorphous cell of about 72 metal atoms, made self-consistent at the one k-point (¼, ¼, ¼). Each run begins with a rough one in PBEsol, which in a charged cell gives a BRMIX warning, as it starts from neutral atoms. Every run is a single point at a structure that r²SCAN relaxed in our DFT code, in a cell that a learned potential had quenched. A defect's structure is a minimum from a search about one site. It needn't be the lowest there, nor its charge the stable one. The cell has one defect for about 100 O, and a uniform background cancels any charge. Its O are matched to the perfect film's by the least movement, which also names any vacant site, and a distance from the defect is from the nearest of that site and its H. r²SCAN and LAK are meta-GGAs, and HSE06 is a screened hybrid. A quadrupole coupling, as NMR sees it, is C_Q = eQV_zz/h, where V_zz is the largest principal value in size of the electric field gradient at the nucleus, with the atoms at rest and no spin. η is that tensor's asymmetry, from 0 to 1, and near 1 the sign of C_Q means little. Q is 2.85783 for ²H, −25.58 for ¹⁷O, 772 for ¹¹⁵In, 107 for ⁷¹Ga and 122 for ⁶⁷Zn, in mb (Pyykkö, Mol. Phys. 116, 1328, 2018), the last good to 8%. The cores are frozen, so their polarisation is left out. The atoms described are any H, any hydroxyl's O, the nearest metal to any H on metal and, where electrons are trapped, the nearby metal or pair of metals whose spheres gain most s electrons in r²SCAN. Beside an H, those must also match the metals that hold the electrons in our DFT code. If that leaves no O or no metal, the most changed one is added, which is that within 4 Å whose 1s level the defect moves most, up or down. In, Ga and Zn count as bonded to O within 2.65, 2.35 and 2.5 Å, and to H within 2.45, 2.2 and 2.25, and H to O within 1.3. Against PySCF's r²SCAN with all electrons in 11 small molecules, the gradients at In, Ga and Zn were on average 10 to 12% too small with the usual potentials, and 2 to 4% with semicore ones, which free the next s and p shells. With either they were about 4% too small at O, and 3% too large at H. In four cells of amorphous InGaZnO₄, semicore potentials raised In's by 10%, Ga's by 9% and Zn's by 4%. No value here is corrected for that. In five defects' cells with the usual potentials, a cutoff of 600 eV or four k-points moved an element's in r²SCAN by under 1% on average. No larger cell was tried, and no second code has repeated a film. Against seven measured couplings of Zn, Ga and O in crystalline oxides and hydroxides, r²SCAN's median miss was 20%, which misses our bar of 15%, LAK's 20% and HSE06's 18%. r²SCAN's were 20 to 26% too small at three Ga, 43% at the one Zn, and up to 17% too large at three O. With semicore potentials, which we tried afterwards, its median miss was 18%. We found none at In or H, or in a film. Sites with no such form, which can be most of them, give no value. Two sites that lead to one form count once, and a quantity is over those that have it in all its methods. The methods share their atoms, so they can agree on a difference that is only the sample's scatter."], "members": [{"member": "In:Ga:Zn = 5:1:3, cooled at 10 K/ps", "note": "Over 8 values, with a standard error of about 36. In 1, the form leaves a lasting rearrangement of the film.", "r²SCAN": 259.0, "LAK": 258.0, "HSE06": 272.0}, {"member": "In:Ga:Zn = 5:1:6, cooled at 10 K/ps", "note": "Over 4 values, with a standard error of about 44. In 3, the form leaves a lasting rearrangement of the film.", "r²SCAN": 208.0, "LAK": 206.0, "HSE06": 218.0}], "agreement": {"margin": 62.0, "all methods": {"on_each_member's_sign": {"agree": 2, "disagree": 0}, "on_each_pair's_order": {"agree": 0, "disagree": 0, "too_close_to_tell": 1}}, "LAK against r²SCAN": {"on_each_member's_sign": {"agree": 2, "disagree": 0}, "on_each_pair's_order": {"agree": 0, "disagree": 0, "too_close_to_tell": 1}, "mean_difference": -1.5, "mean_absolute_difference_as_percent_of_the_mean_size": 0.6, "mean_absolute_difference_in_changes_between_members_as_percent_of_their_mean_size": null}, "HSE06 against r²SCAN": {"on_each_member's_sign": {"agree": 2, "disagree": 0}, "on_each_pair's_order": {"agree": 0, "disagree": 0, "too_close_to_tell": 1}, "mean_difference": 11.5, "mean_absolute_difference_as_percent_of_the_mean_size": 4.9, "mean_absolute_difference_in_changes_between_members_as_percent_of_their_mean_size": null}}}, {"quantity": "the mean over a film of the size of ¹⁷O's C_Q at a hydroxyl's O at charge +2, in MHz", "methods_and_checks": ["Plane-wave PAW DFT in VASP 6.6.1, with the potentials In_d, Ga_d_GW, Zn, O and H, at 450 eV, in a periodic amorphous cell of about 72 metal atoms, made self-consistent at the one k-point (¼, ¼, ¼). Each run begins with a rough one in PBEsol, which in a charged cell gives a BRMIX warning, as it starts from neutral atoms. Every run is a single point at a structure that r²SCAN relaxed in our DFT code, in a cell that a learned potential had quenched. A defect's structure is a minimum from a search about one site. It needn't be the lowest there, nor its charge the stable one. The cell has one defect for about 100 O, and a uniform background cancels any charge. Its O are matched to the perfect film's by the least movement, which also names any vacant site, and a distance from the defect is from the nearest of that site and its H. r²SCAN and LAK are meta-GGAs, and HSE06 is a screened hybrid. A quadrupole coupling, as NMR sees it, is C_Q = eQV_zz/h, where V_zz is the largest principal value in size of the electric field gradient at the nucleus, with the atoms at rest and no spin. η is that tensor's asymmetry, from 0 to 1, and near 1 the sign of C_Q means little. Q is 2.85783 for ²H, −25.58 for ¹⁷O, 772 for ¹¹⁵In, 107 for ⁷¹Ga and 122 for ⁶⁷Zn, in mb (Pyykkö, Mol. Phys. 116, 1328, 2018), the last good to 8%. The cores are frozen, so their polarisation is left out. The atoms described are any H, any hydroxyl's O, the nearest metal to any H on metal and, where electrons are trapped, the nearby metal or pair of metals whose spheres gain most s electrons in r²SCAN. Beside an H, those must also match the metals that hold the electrons in our DFT code. If that leaves no O or no metal, the most changed one is added, which is that within 4 Å whose 1s level the defect moves most, up or down. In, Ga and Zn count as bonded to O within 2.65, 2.35 and 2.5 Å, and to H within 2.45, 2.2 and 2.25, and H to O within 1.3. Against PySCF's r²SCAN with all electrons in 11 small molecules, the gradients at In, Ga and Zn were on average 10 to 12% too small with the usual potentials, and 2 to 4% with semicore ones, which free the next s and p shells. With either they were about 4% too small at O, and 3% too large at H. In four cells of amorphous InGaZnO₄, semicore potentials raised In's by 10%, Ga's by 9% and Zn's by 4%. No value here is corrected for that. In five defects' cells with the usual potentials, a cutoff of 600 eV or four k-points moved an element's in r²SCAN by under 1% on average. No larger cell was tried, and no second code has repeated a film. Against seven measured couplings of Zn, Ga and O in crystalline oxides and hydroxides, r²SCAN's median miss was 20%, which misses our bar of 15%, LAK's 20% and HSE06's 18%. r²SCAN's were 20 to 26% too small at three Ga, 43% at the one Zn, and up to 17% too large at three O. With semicore potentials, which we tried afterwards, its median miss was 18%. We found none at In or H, or in a film. Sites with no such form, which can be most of them, give no value. Two sites that lead to one form count once, and a quantity is over those that have it in all its methods. The methods share their atoms, so they can agree on a difference that is only the sample's scatter."], "members": [{"member": "In:Ga:Zn = 5:1:3, cooled at 10 K/ps", "note": "Over 6 values, with a standard error of about 0.38. In 1, the form leaves a lasting rearrangement of the film.", "r²SCAN": 4.68, "LAK": 4.99, "HSE06": 4.69}, {"member": "In:Ga:Zn = 5:1:6, cooled at 10 K/ps", "note": "Over 7 values, with a standard error of about 0.52. In 1, the form leaves a lasting rearrangement of the film.", "r²SCAN": 4.43, "LAK": 4.73, "HSE06": 4.44}], "agreement": {"margin": 0.74, "all methods": {"on_each_member's_sign": {"agree": 2, "disagree": 0}, "on_each_pair's_order": {"agree": 0, "disagree": 0, "too_close_to_tell": 1}}, "LAK against r²SCAN": {"on_each_member's_sign": {"agree": 2, "disagree": 0}, "on_each_pair's_order": {"agree": 0, "disagree": 0, "too_close_to_tell": 1}, "mean_difference": 0.305, "mean_absolute_difference_as_percent_of_the_mean_size": 6.7, "mean_absolute_difference_in_changes_between_members_as_percent_of_their_mean_size": null}, "HSE06 against r²SCAN": {"on_each_member's_sign": {"agree": 2, "disagree": 0}, "on_each_pair's_order": {"agree": 0, "disagree": 0, "too_close_to_tell": 1}, "mean_difference": 0.01, "mean_absolute_difference_as_percent_of_the_mean_size": 0.2, "mean_absolute_difference_in_changes_between_members_as_percent_of_their_mean_size": null}}}, {"quantity": "the mean over a film of the size of ¹⁷O's C_Q at the most changed O within 4 Å at charge 0, in MHz", "methods_and_checks": ["Plane-wave PAW DFT in VASP 6.6.1, with the potentials In_d, Ga_d_GW, Zn, O and H, at 450 eV, in a periodic amorphous cell of about 72 metal atoms, made self-consistent at the one k-point (¼, ¼, ¼). Each run begins with a rough one in PBEsol, which in a charged cell gives a BRMIX warning, as it starts from neutral atoms. Every run is a single point at a structure that r²SCAN relaxed in our DFT code, in a cell that a learned potential had quenched. A defect's structure is a minimum from a search about one site. It needn't be the lowest there, nor its charge the stable one. The cell has one defect for about 100 O, and a uniform background cancels any charge. Its O are matched to the perfect film's by the least movement, which also names any vacant site, and a distance from the defect is from the nearest of that site and its H. r²SCAN and LAK are meta-GGAs, and HSE06 is a screened hybrid. A quadrupole coupling, as NMR sees it, is C_Q = eQV_zz/h, where V_zz is the largest principal value in size of the electric field gradient at the nucleus, with the atoms at rest and no spin. η is that tensor's asymmetry, from 0 to 1, and near 1 the sign of C_Q means little. Q is 2.85783 for ²H, −25.58 for ¹⁷O, 772 for ¹¹⁵In, 107 for ⁷¹Ga and 122 for ⁶⁷Zn, in mb (Pyykkö, Mol. Phys. 116, 1328, 2018), the last good to 8%. The cores are frozen, so their polarisation is left out. The atoms described are any H, any hydroxyl's O, the nearest metal to any H on metal and, where electrons are trapped, the nearby metal or pair of metals whose spheres gain most s electrons in r²SCAN. Beside an H, those must also match the metals that hold the electrons in our DFT code. If that leaves no O or no metal, the most changed one is added, which is that within 4 Å whose 1s level the defect moves most, up or down. In, Ga and Zn count as bonded to O within 2.65, 2.35 and 2.5 Å, and to H within 2.45, 2.2 and 2.25, and H to O within 1.3. Against PySCF's r²SCAN with all electrons in 11 small molecules, the gradients at In, Ga and Zn were on average 10 to 12% too small with the usual potentials, and 2 to 4% with semicore ones, which free the next s and p shells. With either they were about 4% too small at O, and 3% too large at H. In four cells of amorphous InGaZnO₄, semicore potentials raised In's by 10%, Ga's by 9% and Zn's by 4%. No value here is corrected for that. In five defects' cells with the usual potentials, a cutoff of 600 eV or four k-points moved an element's in r²SCAN by under 1% on average. No larger cell was tried, and no second code has repeated a film. Against seven measured couplings of Zn, Ga and O in crystalline oxides and hydroxides, r²SCAN's median miss was 20%, which misses our bar of 15%, LAK's 20% and HSE06's 18%. r²SCAN's were 20 to 26% too small at three Ga, 43% at the one Zn, and up to 17% too large at three O. With semicore potentials, which we tried afterwards, its median miss was 18%. We found none at In or H, or in a film. Sites with no such form, which can be most of them, give no value. Two sites that lead to one form count once, and a quantity is over those that have it in all its methods. The methods share their atoms, so they can agree on a difference that is only the sample's scatter."], "members": [{"member": "In:Ga:Zn = 5:1:3, cooled at 10 K/ps", "note": "Over 6 values, with a standard error of about 0.49. In 1, the form leaves a lasting rearrangement of the film.", "r²SCAN": 3.24, "LAK": 3.08, "HSE06": 3.38}, {"member": "In:Ga:Zn = 5:1:6, cooled at 10 K/ps", "note": "Over 6 values, with a standard error of about 0.23. In 3, the form leaves a lasting rearrangement of the film.", "r²SCAN": 2.31, "LAK": 2.2, "HSE06": 2.4}], "agreement": {"margin": 0.69, "all methods": {"on_each_member's_sign": {"agree": 2, "disagree": 0}, "on_each_pair's_order": {"agree": 1, "disagree": 0}}, "LAK against r²SCAN": {"on_each_member's_sign": {"agree": 2, "disagree": 0}, "on_each_pair's_order": {"agree": 1, "disagree": 0}, "mean_difference": -0.135, "mean_absolute_difference_as_percent_of_the_mean_size": 4.9, "mean_absolute_difference_in_changes_between_members_as_percent_of_their_mean_size": 5.4}, "HSE06 against r²SCAN": {"on_each_member's_sign": {"agree": 2, "disagree": 0}, "on_each_pair's_order": {"agree": 1, "disagree": 0}, "mean_difference": 0.115, "mean_absolute_difference_as_percent_of_the_mean_size": 4.1, "mean_absolute_difference_in_changes_between_members_as_percent_of_their_mean_size": 5.4}}}]}